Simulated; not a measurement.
{"formula": "Ta6CN", "space_group": "P-31c", "property": "orbital make-up of the electronic states", "method": {"name": "r²SCAN, with Löwdin's projections of the states", "program": "our DFT code", "known_error": "In our tests on 61 crystals, our DFT code and VASP agreed within 0.05 eV on a centre and 1 point on a share nine times in ten, but another choice of orbitals often changes a share by 10 to 60% of itself, and typically moves a centre by 0.1 eV, or by 0.3 for an early metal's d and 0.7 for a metal's p."}, "notes": ["Our DFT code projects the states on free atoms' orbitals, made orthogonal by Löwdin's method, and our own script averages over energy, so counts and shares are approximate.", "A shell's centre is the mean energy of the middle 80% of its filled states, over all its element's atoms, and its marks are the means around their 10% and 90% points. Its count includes its share of the bonds, so a formally empty shell has one too.", "What a shell has below the lowest energy that is counted, as in the 2s bands of N, O and F, is left out, so its count can be short.", "Energies are from the Fermi level, and states are counted down to −12 eV. A shell may have gaps between its marks, so its centre is a mean and needn't be a level. Weight in a distant band can pull a mark far out, and the centre too.", "Densities of states are of both spins, and are converged to about 5%, except beside narrow peaks and in dips. Those at the Fermi level are averaged over about 0.1 eV, so beside a steep edge they take in its tail.", "The rest of the states lies in shells that aren't named, such as most elements' outer s, or in no orbital, as between the atoms. Most metals' empty p shells aren't projected on, so their neighbours' counts and shares take in part of that weight.", "These states are calculated without spin–orbit coupling, which would split Ta 5d."], "structure": {"cell": {"a": 5.262, "c": 9.952}, "sites": [["Ta", "12i", -0.0002, 0.3333, 0.6242], ["C", "2c", "1/3", "2/3", 0.25], ["N", "2b", 0, 0, 0]], "relaxed_in": "r²SCAN", "starting_structure": "a calculated one from the Alexandria database"}, "values": {"filled_shells": {"Ta 5d": {"electrons_per_atom": 3.8, "centre_eV": -2.53, "lower_mark_eV": -6.0, "upper_mark_eV": -0.5}, "C 2p": {"electrons_per_atom": 3.3, "centre_eV": -4.77, "lower_mark_eV": -6.7, "upper_mark_eV": -2.2}, "N 2p": {"electrons_per_atom": 4.0, "centre_eV": -6.54, "lower_mark_eV": -7.5, "upper_mark_eV": -3.6}}, "states_at_the_fermi_level_per_eV_per_atom": 0.79, "mean_states_per_eV_per_atom_in_ranges_from_the_fermi_level": {"−1.5 to 0 eV": 0.59, "−0.3 to 0 eV": 0.72, "0 to 0.3 eV": 0.68, "0 to 1.5 eV": 0.58}, "shares_at_the_fermi_level_percent": {"Ta 5d": 90, "C 2p": 1, "N 2p": 1, "the rest": 8}, "states_at_the_fermi_level_per_eV_per_atom_of_its_element": {"Ta 5d": 0.94, "C 2p": 0.073, "N 2p": 0.042}}, "ground_state": {"method": "r²SCAN", "program": "our DFT code", "energy_above_hull_meV_per_atom": 108, "magnetic_order": "none"}, "notes_on_the_results": {"notes": ["Within 1.5 eV of the Fermi level the density of states, per eV and atom and averaged over about 0.1 eV, is highest (0.91) at −1.40 eV. Within 1.5 eV of the Fermi level it is lowest (0.37) at +1.40 eV."]}, "run_times": {"this_property": ["Our DFT code, r²SCAN single point with density of states (16 atoms, 256 k-points, 1,575-point k-mesh for the density of states): 31 s on 16 vCPUs (AMD EPYC)."]}}